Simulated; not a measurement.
{"formula": "Ba2MgAu6Al", "space_group": "R-3m", "property": "Bader charges", "method": {"name": "r²SCAN, with Bader's analysis of the density", "program": "our DFT code", "known_error": "In our tests on over 100 crystals, our DFT code's and VASP's mean charges of an element differed by 0.01 e in the median, and by about 0.3 e at most, in perchlorates, where our DFT code's match a calculation with all the electrons."}, "notes": ["A Bader charge is not an oxidation state: in a salt it's usually smaller, and in an alloy it also counts how the atoms share the space.", "Our own script averages the atoms' charges, and gives any maximum of the density on a bond between two like atoms of a non-metal or metalloid to those atoms.", "Electrons between the atoms, as in an electride, count as an atom's unless the density has a maximum there.", "The values leave out spin–orbit coupling."], "values": {"mean_charges_e": {"Ba": 1.4, "Mg": 1.56, "Au": -1.06, "Al": 2.01}, "mean_basin_volumes_Å3": {"Ba": 28.8, "Mg": 6.3, "Au": 30.1, "Al": 6.4}}, "structure": {"cell": {"a": 6.893, "c": 18.303}, "sites": [["Ba", "6c", 0, 0, 0.2829], ["Mg", "3a", 0, 0, 0], ["Au", "18h", 0.1384, 0.8616, 0.1147], ["Al", "3b", 0, 0, 0.5]], "relaxed_in": "r²SCAN", "starting_structure": "a calculated one from the Alexandria database"}, "ground_state": {"method": "r²SCAN", "program": "our DFT code", "energy_above_hull_meV_per_atom": 83, "magnetic_order": "none"}, "run_times": {"this_property": ["Our DFT code, r²SCAN single point with Bader charges (10 atoms, 7×7×7 k-mesh): 41 s on 4 vCPUs (Intel Xeon)."]}}